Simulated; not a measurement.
{"material": "amorphous Ge₃₈Se₅₄S₈", "family": "infrared chalcogenide glasses", "design": {"base": "Se", "second": "S", "second_percent": 8, "third": "Ge", "third_percent": 38, "fourth": null, "fourth_percent": 0}, "nominal_atomic_percent": {"Ge": 38.0, "S": 8.0, "Se": 54.0}, "method": "One cell of this glass, which learned potentials quenched from the melt and DFT then relaxed. One cell's values scatter about the glass's. The melts were cooled under a load, which was chosen to bring six trial glasses near their measured densities. So fast a quench leaves more disorder than a real glass has, and the composition may really crystallise or unmix. VASP then calculated the cells in r²SCAN+rVV10 at one k-point, without spin. A cell counts as relaxed if no force is over 0.15 eV/Å. A learned potential proposes how the ions follow a strain or a field, and directions in which it slides are pinned. That can leave one cell's modulus a fifth too high. The moduli are Voigt's averages, an upper bound. Neighbours are counted within 0.4 Å of the sum of their covalent radii but not across four-membered rings, and their means are over the atoms. The mean bond length averages each kind of bond's median. The formation energy is from the elements' crystals and molecules, whose runs had their own cutoff and k-meshes, with no correction. The electrons' responses are plain r²SCAN's. The spectrum is of independent electrons on a finer mesh, with the empty bands raised by HSE06's shift. Tauc's line is fitted where α is 100,000 to 400,000 per cm. The index is at 1550 nm, from that spectrum alone. The index leaves out the defects' absorption, below the Tauc gap or under 0.25 eV in r²SCAN. A nearly gapless cell's index can be a fifth from the others'.", "check_against_measurements": {"summary": "Against measurements on chalcogenide films and glasses, this method's mean error, and its root-mean-square error in a change, were: density 3% low and 4% (32 cases, and 1 with no value); Young's modulus 14% low and 20% (32 cases); index 7% high and 11% (18 cases); dielectric constant κ 4% high and 24% (8 cases, and 2 with no value); Tauc gap 22% low and 29% (27 cases). Over amorphous materials of all sorts, they were 1% high and 2% for 50 bond lengths, and 1% high and 13% for 53 coordination numbers. Between like materials the Tauc gap did no better than predicting no change. There were too few cases to judge dielectric constant κ. No formation energy or thermal conductivity was compared.", "properties": {"density": {"bar": "met", "least_change_taken_as_resolved": "10%"}, "Young's modulus": {"bar": "missed, with an error in a change of 20%, against a bar of 13% and 44% for predicting no change", "least_change_taken_as_resolved": "22%"}, "refractive index": {"bar": "missed, with an error in a change of 11%, against a bar of 3.5% and 22% for predicting no change", "least_change_taken_as_resolved": "13%"}, "mean bond length": {"bar": "missed, with an error in a change of 2.7% among films, against a bar of 2% and 22% for predicting no change", "least_change_taken_as_resolved": "4%"}, "mean coordination number": {"bar": "missed, with an error in a change of 13% (15% among films), against a bar of 10% and 69% for predicting no change", "least_change_taken_as_resolved": "17%"}}, "failed": {"Tauc gap, between like materials": "an error in a change of 29%, against a bar of 9% and 24% for predicting no change"}}, "atoms_in_the_cell": {"Ge": 38, "S": 8, "Se": 54}, "density_g_per_cm3": 4.213, "youngs_modulus_gpa": 22.061, "mean_coordination": 2.74, "mean_bond_length_angstrom": 2.381, "formation_energy_ev_per_atom": -0.206, "bulk_modulus_gpa": 16.871, "shear_modulus_gpa": 8.604, "failures": [], "structure_from_the_learned_potential": {"cubic_cell_side_angstrom": 14.238, "positions_angstrom": {"Ge": [[12.594, 9.52, 9.641], [3.103, 4.996, 4.194], [7.467, 12.714, 3.161], [11.286, 10.813, 12.703], [3.833, 6.094, 6.367], [0.896, 5.596, 8.223], [0.443, 12.355, 8.069], [10.933, 13.23, 0.845], [8.751, 4.167, 8.631], [2.498, 0.21, 13.822], [14.11, 12.143, 11.358], [1.153, 3.05, 12.393], [12.65, 8.841, 14.01], [5.495, 6.333, 13.155], [9.536, 2.832, 11.175], [1.845, 11.379, 2.073], [14.095, 6.175, 11.039], [8.53, 14.1, 12.534], [3.879, 9.595, 14.056], [6.275, 9.208, 11.322], [2.444, 0.305, 10.29], [8.986, 12.152, 6.312], [7.892, 5.938, 5.808], [12.904, 9.79, 3.508], [3.824, 13.727, 8.26], [11.775, 6.563, 1.896], [9.96, 12.38, 2.979], [5.447, 7.061, 3.699], [5.047, 10.101, 1.937], [10.936, 4.259, 3.63], [9.55, 2.412, 0.655], [5.083, 13.713, 5.115], [5.773, 6.05, 9.543], [7.122, 12.322, 9.548], [12.146, 10.293, 7.238], [14.083, 3.247, 5.441], [0.931, 2.772, 2.453], [3.996, 3.546, 0.691]], "S": [[12.365, 4.383, 1.897], [1.755, 10.364, 0.083], [14.126, 11.652, 3.155], [12.873, 12.421, 6.821], [3.427, 6.708, 2.798], [2.861, 13.149, 12.023], [2.53, 2.507, 10.661], [7.673, 2.707, 9.928]], "Se": [[0.692, 4.98, 3.945], [6.754, 8.548, 2.46], [7.336, 7.799, 12.906], [5.969, 4.858, 0.733], [12.821, 12.21, 14.114], [1.801, 7.216, 6.778], [8.148, 10.317, 10.331], [10.454, 13.511, 4.986], [11.734, 11.829, 10.497], [4.467, 1.544, 13.776], [10.386, 6.579, 3.817], [3.368, 10.393, 3.607], [0.408, 1.273, 4.371], [6.175, 12.057, 1.285], [0.347, 1.117, 13.476], [2.07, 4.58, 13.995], [4.914, 10.848, 12.335], [13.772, 7.932, 2.197], [7.737, 0.936, 0.265], [11.601, 1.256, 0.699], [10.901, 3.964, 9.618], [9.26, 12.084, 13.618], [2.229, 12.922, 6.663], [13.303, 4.117, 11.987], [3.386, 7.401, 13.383], [5.233, 7.952, 5.903], [0.964, 3.316, 7.529], [10.879, 7.15, 14.091], [11.75, 3.554, 5.765], [0.107, 14.168, 9.691], [6.547, 13.84, 11.303], [4.658, 4.612, 7.99], [6.823, 0.647, 3.823], [5.209, 0.975, 7.121], [13.048, 6.517, 8.892], [13.226, 8.855, 5.635], [10.41, 0.655, 11.396], [9.465, 4.091, 13.204], [8.039, 6.429, 8.96], [8.403, 3.596, 6.398], [6.441, 4.993, 4.062], [3.572, 2.879, 3.0], [10.614, 10.068, 2.79], [0.732, 10.433, 9.479], [2.628, 13.616, 1.809], [6.883, 11.57, 5.23], [5.474, 4.711, 11.466], [4.826, 8.202, 9.701], [8.652, 13.536, 8.2], [9.816, 10.002, 6.698], [5.01, 11.675, 8.683], [2.055, 5.755, 10.275], [9.044, 3.039, 2.885], [0.096, 8.086, 12.361]]}}, "structure_relaxed_by_dft": {"cubic_cell_side_angstrom": 14.21, "positions_angstrom": {"Ge": [[12.515, 9.465, 9.47], [3.14, 4.918, 4.179], [7.583, 12.75, 3.118], [11.258, 10.799, 12.735], [3.769, 6.035, 6.352], [0.844, 5.467, 8.167], [0.353, 12.371, 8.033], [10.859, 13.571, 0.527], [8.728, 4.036, 8.727], [2.541, 0.241, 13.755], [14.103, 11.911, 11.356], [1.166, 3.071, 12.378], [12.598, 8.972, 13.956], [5.492, 6.299, 13.132], [9.524, 2.638, 11.289], [1.835, 11.405, 2.031], [14.011, 6.195, 10.977], [8.648, 13.685, 12.725], [3.909, 9.591, 14.021], [6.251, 9.141, 11.218], [2.399, 0.325, 10.281], [8.877, 12.216, 6.29], [7.95, 5.895, 5.913], [12.894, 9.882, 3.465], [3.732, 13.783, 8.23], [11.767, 6.737, 1.96], [10.128, 12.588, 2.84], [5.478, 7.083, 3.727], [5.071, 10.155, 1.912], [10.909, 4.358, 3.63], [9.729, 2.387, 0.767], [5.057, 13.715, 5.071], [5.696, 5.965, 9.545], [7.019, 12.326, 9.555], [12.04, 10.401, 7.17], [14.064, 3.215, 5.339], [1.109, 2.462, 2.415], [4.054, 3.539, 0.733]], "S": [[12.313, 4.534, 1.892], [1.79, 10.418, 0.026], [14.102, 11.768, 3.062], [12.711, 12.557, 6.834], [3.474, 6.647, 2.801], [2.96, 13.147, 11.981], [2.509, 2.537, 10.622], [7.656, 2.544, 9.996]], "Se": [[0.755, 4.814, 3.738], [6.765, 8.59, 2.48], [7.347, 7.741, 12.798], [6.027, 4.842, 0.747], [12.783, 12.316, 13.954], [1.686, 7.091, 6.679], [7.96, 10.158, 9.906], [10.307, 13.611, 5.031], [11.708, 11.68, 10.466], [4.518, 1.582, 13.723], [10.33, 6.684, 3.871], [3.354, 10.404, 3.563], [0.287, 1.163, 4.345], [6.169, 12.12, 1.263], [0.367, 1.097, 13.387], [2.087, 4.542, 14.058], [4.945, 10.795, 12.26], [13.808, 7.968, 2.325], [7.932, 0.796, 0.39], [11.879, 1.5, 1.073], [10.877, 3.815, 9.724], [8.995, 11.416, 13.334], [2.118, 13.033, 6.634], [13.295, 4.195, 12.117], [3.389, 7.374, 13.44], [5.136, 7.938, 5.935], [1.016, 3.209, 7.404], [10.796, 7.32, 14.135], [11.79, 3.66, 5.76], [0.061, 14.054, 9.824], [6.638, 13.769, 11.406], [4.568, 4.544, 7.991], [6.798, 0.693, 3.804], [5.158, 1.023, 7.086], [12.948, 6.362, 8.792], [13.26, 9.04, 5.634], [10.467, 0.478, 11.545], [9.53, 4.019, 13.238], [7.984, 6.329, 8.988], [8.377, 3.529, 6.471], [6.483, 5.017, 4.134], [3.751, 2.813, 3.07], [10.626, 10.168, 2.829], [0.697, 10.328, 9.243], [2.654, 13.656, 1.786], [6.801, 11.603, 5.186], [5.45, 4.63, 11.482], [4.684, 8.072, 9.756], [8.513, 13.559, 8.196], [9.725, 10.055, 6.641], [4.88, 11.734, 8.682], [2.001, 5.719, 10.222], [9.051, 3.057, 2.945], [0.017, 8.155, 12.214]]}}, "run_times": ["melt and quench on a learned NEP in LAMMPS, and an anneal on PET-MAD-S 1.6, 6 runs (100 atoms): 837 to 1,227 s each on 4 vCPUs (AMD EPYC, Intel Xeon).", "r²SCAN+rVV10 relaxation in VASP, 6 runs (100 atoms): 450 to 1,430 s each on 16 vCPUs (AMD EPYC, Intel Xeon).", "r²SCAN response to a field in VASP, 4 runs (100 atoms): 1,295 to 2,685 s each on 16 vCPUs (AMD EPYC, Intel Xeon).", "r²SCAN+rVV10 force constants in VASP, 4 runs (100 atoms): 472 to 784 s each on 16 vCPUs (AMD EPYC).", "r²SCAN+rVV10 elastic constants in VASP, 6 runs (100 atoms): 725 to 1,179 s each on 16 vCPUs (AMD EPYC, Intel Xeon).", "HSE06 levels in VASP, 4 runs (100 atoms): 153 to 198 s each on 16 vCPUs (AMD EPYC, Intel Xeon).", "r²SCAN optical spectrum in VASP, 4 runs (100 atoms): 460 to 906 s each on 16 vCPUs (AMD EPYC, Intel Xeon)."]}